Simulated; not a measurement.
{"formula": "La2PtCu3As4", "space_group": "P-4m2", "property": "plasma frequency and Fermi velocity", "method": {"name": "r²SCAN", "program": "The DFT code and BoltzTraP2 26.3.1", "known_error": "In our tests on 28 metals, its plasma frequencies missed the measured ones by 13% in the median and were mostly too high, most of all in the magnets Fe and FeSn, at 1.7 and 2.6 times the measured."}, "notes": ["BoltzTraP2 interpolated the bands from 720 irreducible k-points. The sums over the Fermi surface are at 300 K, without spin–orbit coupling. The plasma frequency is Drude's, unscreened. All electrons are taken to have one mean free path λ, which isn't calculated. Correlations that make electrons heavier are left out."], "values": {"plasma_frequency_eV": 4.09, "rms_fermi_velocity_1e5_m_per_s": 6.49, "resistivity_times_mean_free_path_1e-16_ohm_m2": 21.2, "lowest_plasma_frequency_eV": 2.1, "highest_plasma_frequency_eV": 4.78, "resistivity_times_mean_free_path_along_best_axis_1e-16_ohm_m2": 16.2, "resistivity_times_mean_free_path_along_worst_axis_1e-16_ohm_m2": 54.9}, "structure": {"cell": {"a": 4.381, "c": 9.755}, "sites": [["La", "2g", 0, 0.5, 0.2475], ["Pt", "1a", 0, 0, 0], ["Cu", "1b", 0.5, 0.5, 0], ["Cu", "2g", 0, 0.5, 0.6181], ["As", "1c", 0.5, 0.5, 0.5], ["As", "1d", 0, 0, 0.5], ["As", "2g", 0, 0.5, 0.8638]], "relaxed_in": "r²SCAN", "starting_structure": "a calculated one from the Alexandria database"}, "ground_state": {"method": "r²SCAN", "program": "dft", "energy_above_hull_meV_per_atom": 108, "magnetic_order": "none"}, "notes_on_the_results": {"notes": ["The plasma frequency is 4.78 eV in the ab plane and 2.10 along c, with a root mean square of 4.09. On their own k-mesh, these sums have 0.28 states per eV and atom at the Fermi level.", "The resistivity times λ is 16.2 × 10⁻¹⁶ Ω m² in the ab plane and 54.9 along c, with a harmonic mean of 21.2."]}, "run_times": {"this_property": ["r²SCAN single point with band energies (10 atoms, 256 k-points, bands at 50 k-points): 31 s on 4 vCPUs (AMD EPYC).", "r²SCAN single point with band energies, 6 runs (10 atoms, 256 k-points): from 20 s (bands at 288 k-points) to 43 s (bands at 720 k-points) on 16 vCPUs, summing to 3.1 min.", "BoltzTraP2, band interpolation and Boltzmann transport, 4 runs (10 atoms, 5 bands): from 4 s (50 irreducible k-points) to 9 s (720 irreducible k-points) on 4 vCPUs (AMD EPYC), summing to 26 s.", "Together these used 53 vCPU-minutes."]}}